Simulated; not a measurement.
{"formula": "Ag3SI", "space_group": "R3", "property": "band gap under pressure", "method": {"name": "r²SCAN, from cells of slightly less and more volume with the shape and atoms relaxed, at 0 K", "program": "dft", "known_error": "In our tests of r²SCAN on nine mostly stiff crystals without moments, the gap's dE/d ln V was on average 1.0 eV from the measured one and its dE/dP 7 meV per GPa, though a soft crystal's error per GPa can be many times that."}, "notes": ["The slopes leave out spin–orbit coupling, which can change them.", "The remaining notes are on the crystal's structure and ground state.", "A real form can lie above another if it is made at high pressure or temperature. DFT can also misrank two forms, as r²SCAN puts rutile above anatase, and hcp Co above bcc.", "r²SCAN puts Cu's and Ag's filled d levels too high, so such a compound's gap is typically 0.6 to 1.1 eV too narrow, and can close.", "With spin–orbit coupling a gap in r²SCAN is usually too narrow, so it needn't be nearer the real one than the gap without."], "caution": "Some of these results are doubtful; see the notes after them.", "structure": {"cell": {"a": 6.919, "c": 8.551}, "sites": [["Ag", "9b", 0.0536, 0.4614, 0], ["S", "3a", 0, 0, 0.5562], ["I", "3a", 0, 0, 0.0146]], "relaxed_in": "r²SCAN", "starting_structure": "a measured one from the Crystallography Open Database"}, "values": {"gap_slope_with_pressure_meV_per_GPa": 16.6, "gap_slope_with_log_volume_eV": -0.78, "least_direct_gap_slope_with_log_volume_eV": null, "hydrostatic_bulk_modulus_GPa": 46.8}, "ground_state": {"method": "r²SCAN", "program": "dft", "energy_above_hull_meV_per_atom": 31, "band_gap_eV": 0.97, "band_gap_with_spin_orbit_eV": 0.84, "magnetic_order": "none"}, "notes_on_the_results": {"notes": ["With 2% less and more volume (steps of 0.02 in ln V), and the shape and atoms relaxed, the pressure changes by +0.99 and −0.88 GPa, which is a bulk modulus of 46.8 GPa. Each 1% of volume changes a by 0.27% and c by 0.47%.", "The r²SCAN gap changes by +15 meV when squeezed and by −16 meV when stretched, so dE/d ln V is −0.78 eV and dE/dP is 16.6 meV per GPa.", "The least direct gap changes by +18 meV when squeezed and by −26 meV when stretched. Those make no single slope. The squeezed side alone gives a dE/d ln V of −0.88 eV and the stretched side −1.28, and neither counts as a result.", "A slope of under 1 eV in the volume is within the method's error, so even its sign is unsure.", "The remaining notes are on the crystal's structure and ground state.", "Another structure of this formula, one from the Materials Project in space group P2_1, lies 10 meV per atom below the crystal."]}, "run_times": {"this_property": ["r²SCAN relaxation in a fixed cell, 7 runs (5 atoms, 432 k-points): from 10 s (1 step) to 14 s (4 steps) on 16 vCPUs (AMD EPYC), summing to 81 s.", "r²SCAN single point with band energies, 3 runs (5 atoms, bands at 55 k-points): from 7 s (81 k-points) to 16 s (196 k-points) on 4 vCPUs (AMD EPYC), summing to 33 s.", "Together these used 24 vCPU-minutes."]}}